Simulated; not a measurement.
{"formula": "Cd8Te7Se", "space_group": "F-43m", "property": "barrier to an atom's migration", "of": {"atom": "Se", "mechanism": "interstitial", "path": "the easiest that leads in all three directions"}, "method": {"name": "r²SCAN+rVV10 in a supercell, on paths from nudged elastic bands in the learned potential PET-MAD", "program": "The DFT code, with UPET 0.3.1 and ASE 3.30 for the paths", "known_error": "For insulators' own interstitials we have compared only four barriers with measurements, and plain r²SCAN was 0.2 to 0.4 eV too low for F in three fluorites, and 0.06 for Ag in AgBr."}, "notes": ["The barrier is the least energy, above the lowest form of one isolated interstitial, at which the hops that were found join into one network in three directions. The energy to make the interstitial, its binding to other defects, and zero-point motion are left out.", "The supercell has 64 atoms and repeats every 12.9 Å, with the crystal's lattice held. The supercell is neutral, but its interstitial may pass charge to the crystal's bands, and a real one may be charged.", "The potential's own values, the hops' lengths, the neighbours at the saddle and the size corrections come from structures that the learned potential PET-MAD relaxed and DFT didn't. The potential was trained on r²SCAN.", "Each energy has its own size correction, for the strain between the defect and its periodic copies, which the potential finds in a cell of 256 atoms.", "The atoms may move in turn, so at the saddle the one that moves farthest needn't be in the bottleneck.", "For such a defect a potential can be much farther from DFT than for a simple ion in a salt.", "Fixed settings of the search for hops, unless a run says otherwise: BFGS relaxes the defect's forms to 0.015 eV/Å or for 150 steps, whichever comes first. A band starts with 5 to 9 images between its ends, and has springs of 1 eV/Å² and the improved tangent. FIRE moves it to 0.3 eV/Å or for 25 steps, and then, with its top image climbing and looser limits for the others, to 0.04 eV/Å or for 80 steps. A band that passes a resting place is split there. A top image that hasn't settled is then moved on its own, by BFGS. A hop is given up if its ends relax to other places, if over 0.12 eV/Å is left on its top image, or if an atom jumps over 2.2 Å between images. In a larger cell BFGS relaxes each form and saddle to 0.01 eV/Å or for 110 steps, with a saddle kept from moving along its band. Any band still running 120 minutes into the search is stopped, and so is any relaxation at 180 minutes.", "Fixed settings of DFT's correction of a hop: it takes up to 10 quasi-Newton steps, which start from the potential's force constants and move no atom over 0.2 Å. They end once the next is predicted to change the energy by under 0.02 eV, or 0.06 after the last that is allowed, and that change is added. A saddle whose first forces reach 0.15 eV/Å (rms) is also tested by a step off it, if any step is left.", "The values leave out spin–orbit coupling.", "The remaining notes are on the crystal's structure and ground state.", "Without spin–orbit coupling, a narrow gap in r²SCAN+rVV10 of a compound of Sb, Te, Hg or Tl can be too wide as well as too narrow.", "With spin–orbit coupling a gap in r²SCAN+rVV10 is usually too narrow, so it needn't be nearer the real one than the gap without."], "caution": "Some of these results are doubtful; see the notes after them.", "values": {"barrier_in_all_three_directions_eV": 0.42, "hops_calculated_in_DFT": [{"between": "form B and form B", "length_Å": 2.49, "direction": "along ⟨110⟩", "saddle_above_the_lowest_form_eV": 0.39}, {"between": "form C and form C", "length_Å": 1.69, "direction": "along ⟨110⟩", "saddle_above_the_lowest_form_eV": 0.4}, {"between": "form B and form C", "length_Å": 1.75, "saddle_above_the_lowest_form_eV": 0.42}, {"between": "form A and form B", "atoms_move_by_Å": [2.21, 1.27], "saddle_above_the_lowest_form_eV": 0.42}], "neighbours_of_the_atom_that_moves_farthest": {"at_the_limiting_saddle": "1 Te at 2.51 Å and 2 Cd at 2.63 Å", "nearest_other_atom_there": "Se at 3.54 Å"}, "size_correction_in_the_barrier_eV": -0.02, "by_the_learned_potential_alone": {"barrier_in_all_three_directions_eV": 0.42, "energies_along_the_limiting_hop_without_size_correction_eV": [0.0, 0.06, 0.28, 0.35, 0.23, 0.29, 0.44, 0.29, 0.2], "limiting_hop_bows_by_Å": 0.6}}, "structure": {"cell": {"a": 12.931}, "sites": [["Cd", "16e", 0.1254, 0.1254, 0.1254], ["Cd", "16e", 0.6201, 0.6201, 0.6201], ["Te", "4a", 0, 0, 0], ["Te", "24g", 0.5011, 0.25, 0.25], ["Se", "4b", 0.5, 0.5, 0.5]], "relaxed_in": "r²SCAN+rVV10", "starting_structure": "an ordered model of a disordered alloy, made by putting other elements into a structure from the Materials Project or the Crystallography Open Database and relaxing it with the learned potential PET-OMat"}, "ground_state": {"method": "r²SCAN+rVV10", "program": "dft", "energy_above_hull_meV_per_atom": 7, "magnetic_order": "none"}, "notes_on_the_results": {"notes": ["As the potential relaxes it, without DFT, the interstitial can rest in several forms. Form A is a pair of Se atoms 2.37 Å apart, in place of one on a site of Se. Form B, which is 0.21 eV higher, is at (0.21, 0.34, 0.05), with 1 Te at 2.58 Å and 2 Cd at 2.61 to 2.69 Å (1 atom of Te has moved 1.3 Å). Form C, which is 0.21 eV higher, is at (0.28, 0.56, 0.15), with 1 Te at 2.57 Å and 2 Cd at 2.59 to 2.77 Å (1 atom of Te has moved 1.2 Å).", "The path passes a resting place that DFT didn't calculate, and that the potential, on a structure that it alone relaxed, puts within 0.23 eV of the lowest form. If DFT had it lower than that form, the barrier would be higher by the difference. For the lowest interstitial, the limiting saddle and 2 of the other saddles, DFT's energy is that of a structure which the potential relaxed and DFT didn't, since DFT's forces on it were already small.", "In the potential, and before any correction for the cell's size, the limiting hop has a resting place on the way, 0.21 eV below the saddle.", "The interstitial and the saddle were both started with a spin, and ended with none.", "On the potential's interstitial and saddle, r²SCAN+rVV10 found forces of 0.02 eV/Å (rms), so small that the energy to be gained by relaxing was only estimated.", "The easiest path takes 0.42 eV, by a calculation that rests partly on structures which only the potential relaxed.", "In the supercell the potential has 0.44 eV for the saddle that limits its own easiest path, and on the same structures, with no atom moved, a second potential, PET-OMat, has 0.41 eV.", "The search follows a limited number of forms and hops, and can miss a lower path. Of 17 candidate hops, 11 were followed to a saddle, and 2 of those proved to be several hops in a row.", "The remaining notes are on the crystal's structure and ground state.", "The ground state's band edges weren't searched for again with spin–orbit coupling, so its gap with that may be too wide."]}, "run_times": {"this_property": ["The learned potential PET-MAD, relaxations and nudged elastic bands for an interstitial's hops (65 atoms, at least 11 paths, minima and saddles relaxed again with 257 atoms): 13 min on 16 vCPUs (AMD EPYC).", "The learned potential PET-MAD, finite-difference Hessian to precondition DFT's steps, 5 runs (65 atoms): 48 to 50 s each on 4 vCPUs (AMD EPYC), summing to 4.1 min.", "r²SCAN+rVV10 single point, 6 runs (65 atoms, 4 k-points, spin-polarised): 57 to 81 s each on 16 vCPUs, summing to 6.5 min.", "Together these used 5.4 vCPU-hours."]}}